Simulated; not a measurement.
{"formula": "Pd2ZrIn", "space_group": "P6_3/mmc", "property": "electric field gradients and quadrupole couplings", "method": {"name": "r²SCAN", "program": "our DFT code", "known_error": "In our tests on 74 crystals, 83 quadrupole couplings of various elements lay typically 10% from the measured ones, and within 25% four times in five, though small ones can be far off."}, "notes": ["The gradients are for atoms at rest. Vzz is the tensor's principal value of largest size. A coupling is the size of eQVzz/h, for the isotope's tabulated quadrupole moment Q (Stone, IAEA, INDC(NDS)-0833, 2021).", "Spin–orbit coupling is left out, which can move the gradients at and beside In. In our tests it moved some heavy elements' by next to nothing, and Bi's in Bi₂Se₃ by over half.", "The gradient at Pd is what is left of large parts that cancel. In our repeats of gradients over 0.3 × 10²¹ V/m² that passed our other checks, our DFT code's and VASP's sizes differed by over a quarter at 3 of 36 sites of Pd and 12 of 55 of Pt."], "caution": "Some of these results are doubtful; see the notes after them.", "values": {"sites": {"Pd": {"Vzz_1e21_V_per_m2": -3.32, "asymmetry": 0.0, "isotope": "105Pd", "quadrupole_coupling_size_MHz": 53.0, "highest_NQR_line_MHz": 15.9}, "Zr": {"Vzz_1e21_V_per_m2": -7.0, "asymmetry": 0.0, "isotope": "91Zr", "quadrupole_coupling_size_MHz": 29.8, "highest_NQR_line_MHz": 8.94}, "In": {"Vzz_1e21_V_per_m2": 20.4, "asymmetry": 0.0, "Vzz_axis": "along c", "isotope": "115In", "quadrupole_coupling_size_MHz": 382, "highest_NQR_line_MHz": 63.6}}}, "structure": {"cell": {"a": 4.494, "c": 8.495}, "sites": [["Pd", "4f", "1/3", "2/3", 0.5886], ["Zr", "2c", "1/3", "2/3", 0.25], ["In", "2a", 0, 0, 0]], "relaxed_in": "r²SCAN", "starting_structure": "a calculated one from the Alexandria database"}, "ground_state": {"method": "r²SCAN", "program": "our DFT code", "energy_above_hull_meV_per_atom": 56, "magnetic_order": "none"}, "notes_on_the_results": {"notes": ["By Löwdin's projections, In's p orbital along the axis of Vzz holds 0.68 electrons, and the two across it 0.89 each on average. These counts move charge from anions to cations, so they compare only between sites with like neighbours, and to about 0.03 electron. In our tests such counts followed large changes of a gradient, but not always those of about 10%.", "At Pd and Zr, a coarser mesh of k-points may change the gradient by up to a quarter, or by 0.04 × 10²¹ V/m² where it is small.", "The remaining notes are on the crystal's structure and ground state.", "The crystal lies 56 meV per atom above another structure of this formula, one from the Materials Project in space group Fm-3m."]}, "run_times": {"this_property": ["Our DFT code, r²SCAN single point with electric field gradients (8 atoms, 3,240 k-points): 18 s on 16 vCPUs (Intel Xeon).", "Our DFT code, r²SCAN single point with electric field gradients (8 atoms, 1,568 k-points): 41 s on 4 vCPUs (Intel Xeon).", "Our DFT code, r²SCAN single point (8 atoms, 726 k-points): 18 s on 4 vCPUs (Intel Xeon).", "Together these used 8.7 vCPU-minutes."]}}